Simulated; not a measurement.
{"formula": "TiCo4Cu", "space_group": "F-43m", "property": "magnetic moments under pressure", "method": {"name": "r²SCAN, from cells of slightly less and more volume with the shape and atoms relaxed, at 0 K", "program": "dft", "known_error": "In our tests of r²SCAN on three strongly magnetic metals, the net moment's fall with pressure was within 12% of the measured one in two of them, but three times too small in YFe₂, and in 29 crystals whose d ln m/d ln V was 1 or more, another meta-GGA found no magnetic order in half, and typically differed by a factor of two in the rest."}, "notes": ["The remaining notes are on the crystal's structure and ground state.", "r²SCAN puts the magnetic metals Cr, Fe and Co too low in energy beside many of their compounds, so one that has been made can seem unstable, most of all where that element is among its competing phases.", "r²SCAN can give a metal moments that are too large, or that the real one lacks, and can choose the wrong order."], "structure": {"cell": {"a": 6.603}, "sites": [["Ti", "4a", 0, 0, 0], ["Co", "16e", 0.6251, 0.6251, 0.6251], ["Cu", "4c", 0.25, 0.25, 0.25]], "relaxed_in": "r²SCAN", "starting_structure": "a calculated one from the Alexandria database"}, "values": {"log_moment_slope_with_log_volume": 1.05, "hydrostatic_bulk_modulus_GPa": 177}, "ground_state": {"method": "r²SCAN", "program": "dft", "energy_above_hull_meV_per_atom": 73, "magnetic_order": "ferrimagnetic"}, "notes_on_the_results": {"notes": ["With 2% less and more volume (steps of 0.02 in ln V), and the shape and atoms relaxed, in the same magnetic order, the pressure changes by +3.70 and −3.36 GPa, which is a bulk modulus of 177 GPa.", "The integral of the spin density's size, which is 1.45 μB per atom, changes by −2.11% when squeezed and by +2.09% when stretched, so d ln m/d ln V is 1.05. The net moment changes by −0.086 and +0.087 μB per formula unit."]}, "run_times": {"this_property": ["r²SCAN relaxation in a fixed cell, 3 runs (6 atoms, 11×11×11 k-mesh, spin-polarised): from 7 s (1 step) to 7 s (3 steps) on 16 vCPUs (AMD EPYC), summing to 21 s."]}}